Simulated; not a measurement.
{"formula": "TiSi2O6", "space_group": "C2/c", "property": "point defect", "of": {"defect": "Al on Ti's site"}, "method": {"name": "DD-RSH-CAM supercell at one k-point, with the atoms held where r²SCAN left them after a search in PBEsol, and corrected for its size", "program": "VASP 6.6.1, with our DFT code for the band gap and the permittivities, and pydefect 0.10.1 for the correction", "known_error": "Four deep acceptors' levels were 0.4 to 1.2 eV deeper than measured."}, "notes": ["Charges from +1 to −1 were calculated, in a supercell of 72 atoms whose images lie 9.6 Å apart. There, at one mean-value k-point, away from Γ, VASP relaxed eleven defect structures with PBEsol, and then, with r²SCAN, the best at each charge that the defect held. A relaxation stops, often at its first step in the second functional, once it is predicted to gain under 4 meV more in the first or 8 meV in the second, and that gain is counted. One that runs out of steps may have up to 50 meV left. The size correction (after Kumagai and Oba) uses a static permittivity of 7.9 to 10.0 by axis.", "VASP then ran DD-RSH-CAM on three of the defect's structures and on the perfect cell, with the atoms held. Those are the states that were stable in r²SCAN or might become so, and the hybrid hasn't tested any other charge. The valence-band top is the perfect cell's highest level, moved by r²SCAN's step from its k-point to the true top, and the gap of 7.4 eV is DD-RSH-CAM's by our DFT code. DD-RSH-CAM's share of exact exchange falls from 100% at short range to 30% at long range, which is the inverse of the crystal's electronic permittivity, and is half way between at 0.3 Å. Where a band edge is made of d levels whose shell isn't full, DD-RSH-CAM's gap can be far too wide: by 1 to 3 eV in the monoxides from MnO to NiO (Liu et al., 2020, J. Phys.: Condens. Matter 32, 015502). In our tests it is 0.7 eV too wide in TiO₂, whose shell is empty, and in LiCoO₂, whose cobalt has no moment, it is 6.5 eV where HSE06 gives 4.2.", "This Al has no valence electron left to give once the defect's charge is −1, so at +1 the further holes are on the host's atoms. Only the nearest neighbours are listed, so longer bonds may be left out.", "The remaining notes are on the crystal's structure and ground state.", "In a wide-gap oxide of Ti, V, Nb, Ta, Mo or W, the gap in r²SCAN is typically 0 to 15% below the measured edge of absorption, by our tests."], "caution": "Some of these results are doubtful; see the notes after them.", "structure": {"cell": {"a": 9.615, "b": 8.729, "c": 5.312, "beta": 109.93}, "sites": [["Ti", "4e", 0, 0.1083, 0.25], ["Si", "8f", 0.2017, 0.4164, 0.2499], ["O", "8f", 0.1166, 0.0697, 0.6332], ["O", "8f", 0.1397, 0.2422, 0.2226], ["O", "8f", 0.1419, 0.4931, 0.9574]], "relaxed_in": "r²SCAN", "starting_structure": "a calculated one from the Materials Project"}, "values": {"host_band_gap_eV": 7.45, "stable_charges": [1, 0, -1], "transition_levels": [{"charges": "+1/0", "above_valence_band_eV": 2.02, "below_conduction_band_eV": 5.42}, {"charges": "0/-1", "above_valence_band_eV": 2.57, "below_conduction_band_eV": 4.88}]}, "ground_state": {"method": "r²SCAN", "program": "our DFT code", "energy_above_hull_meV_per_atom": 24, "magnetic_order": "none"}, "notes_on_the_results": {"notes": ["As the Fermi level rises through the gap, the defect's charge goes from +1 to 0, then −1. (+1/0) lies 2.02 eV above the valence-band top and 5.42 eV below the conduction-band bottom. (0/−1) lies 2.57 eV above the valence-band top and 4.88 eV below the conduction-band bottom.", "Counting from the valence-band top, the study from r²SCAN's energies, in HSE06's gap of 5.2 eV, has (+1/0) at 0.45 eV; (0/−1) at 1.42 eV. That puts (+1/0) 4.77 eV and (0/−1) 3.80 eV below HSE06's conduction-band bottom.", "At a charge of −1, it has 6 O at 1.82 to 2.07 Å, where Ti had 6 O at 1.82 to 2.13 Å. At a charge of 0, with one unpaired electron and 92% of the atoms' spin on two O, it has 6 O at 1.86 to 1.93 Å, where Ti had 6 O at 1.82 to 2.13 Å. At a charge of +1, it has 6 O at 1.82 to 1.97 Å, where Ti had 6 O at 1.82 to 2.13 Å, and lies 0.4 Å off the site, and 2 O atoms have moved 0.7 Å off their sites, and two O have formed a bond of 1.55 Å.", "At a charge of +1, DD-RSH-CAM leaves a force of 1.5 eV/Å, net of any in the perfect cell, on an atom, so that state might gain up to some tenths of an eV by relaxing.", "In the study in r²SCAN, the last hole at a charge of +1 is bound hardly more deeply, if at all, than one that traps itself in the perfect crystal, which gains 0.72 eV with its self-interaction avoided. So it may belong or pass to the host, and that charge may not be stable."]}, "run_times": {"this_property": ["Our DFT code, r²SCAN DFPT permittivity and Born charges with their ground state (18 atoms, 48 k-points, further k-points of its own for the field's response): 3 s on one H100 GPU.", "Our DFT code, RPA@r²SCAN dielectric matrix at one q-point with its ground state (18 atoms, 3 k-points, 874 empty bands, 150 eV screening cutoff): 15 s on 16 vCPUs (Intel Xeon).", "Our DFT code, DD-RSH-CAM single point (18 atoms, 30 k-points): 46 s on 16 vCPUs (Intel Xeon).", "Our DFT code, DD-RSH-CAM's screened stand-in single point with band energies (18 atoms, 30 k-points, bands at 3 k-points): 41 s on 16 vCPUs (AMD EPYC).", "Our DFT code, r²SCAN single point (18 atoms, 48 k-points): 3 s on 16 vCPUs (AMD EPYC).", "Our DFT code, HSE06 single point with band energies (18 atoms, 30 k-points, bands at 3 k-points): 72 s on 16 vCPUs (Intel Xeon).", "Our DFT code, r²SCAN single point with band energies (18 atoms, 96 k-points, bands at 4 k-points): 2 s on one H100 GPU.", "Our DFT code, r²SCAN DFPT Γ-point phonons, permittivity and Born charges with their ground state (18 atoms, 48 k-points, further k-points of its own for the field's response): 4 s on one H100 GPU.", "pydefect, finite-size charge corrections, 12 runs: 2 to 4 s each on 4 vCPUs, summing to 30 s.", "Its runs, timed or not, include those on the perfect crystal, and the semilocal search for the defect's structures."]}}